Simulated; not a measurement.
{"formula": "SrEuTl2", "space_group": "P4/mmm", "property": "magnetic ground state among collinear orders", "method": {"name": "r²SCAN", "program": "dft", "known_error": "On compounds whose moments are Eu's in our tests, it told rightly whether a magnet has a net moment or is an antiferromagnet in 40 of 65, gave a net moment to 25 of the 51 antiferromagnets, and gave moments to all 6 that have no magnetic order. Its competing phases and elements may have used any of our builds. Put on one zero, their energies agreed within 0.13 meV per atom in nine of ten, but about one magnetic run in fifty ended in another state."}, "notes": ["The moments are spins alone, and a site's is that within a sphere whose radius is about 0.4 of its atom's shortest bond.", "The values with spin–orbit coupling rest on a further run, with no atom moved and the spins started along c. All the others leave it out.", "r²SCAN puts Eu's filled 4f levels too high, which narrows the gap of a compound of divalent Eu or closes it, and its volume can be 5% too small.", "r²SCAN can choose the wrong magnetic order in a metal."], "caution": "Some of these results are doubtful; see the notes after them.", "structure": {"cell": {"a": 4.018, "c": 8.005}, "sites": [["Sr", "1a", 0, 0, 0], ["Eu", "1b", 0, 0, 0.5], ["Tl", "2h", 0.5, 0.5, 0.2637]], "relaxed_in": "r²SCAN", "starting_structure": "a calculated one from the Open Quantum Materials Database"}, "values": {"magnetic_order": "antiferromagnetic", "kind_of_order_is_decided_in_this_method": true, "net_moment_μB_per_formula_unit": 0.0, "site_moments_μB": {"Eu": [6.93, -6.93]}, "with_spin_orbit": {"sizes_of_spin_moments_μB": {"Eu": 6.88}}, "without_it_on_the_same_k_points": {"sizes_of_spin_moments_μB": {"Eu": 6.93}}, "list_of_orders": [{"order": "the ground state's order (spins opposed in half of the Eu–Eu pairs at 4.02 Å and all at 8.01 Å)", "energy_meV_per_magnetic_atom": -10.3}, {"order": "spins opposed in none of the Eu–Eu pairs at 4.02 Å and all at 8.01 Å", "energy_meV_per_magnetic_atom": -2.5}, {"order": "spins opposed in half of the Eu–Eu pairs at 4.02 Å and none at 8.01 Å", "energy_meV_per_magnetic_atom": -1.4}, {"order": "spins opposed in all of the Eu–Eu pairs at 4.02 Å and all at 8.01 Å", "energy_meV_per_magnetic_atom": -0.4}, {"order": "parallel spins", "energy_meV_per_magnetic_atom": 0}]}, "ground_state": {"method": "r²SCAN", "program": "dft", "energy_above_hull_meV_per_atom": 0}, "notes_on_the_results": {"notes": ["By their coarse meshes of k-points, the list's energies can be several meV off.", "Spins are opposed in half of the Eu–Eu pairs at 4.02 Å and in all at 5.68 Å. The spins form alternating (101) layers, 3.6 Å apart.", "This is the lowest state found from six collinear starts. The list's distances and energies, per Eu, are from rougher runs with fewer k-points, on the structure relaxed from parallel spins. With the full k-points, and relaxed only where that promised a gain, this state lies 9.5 meV per Eu below parallel spins. Relaxing this order promised next to no gain, so its structure is the one to which the parallel start relaxed. The list leaves out further states, from −0.2 up."]}}